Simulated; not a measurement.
{"series": "A metal's adatom takes a ligand from the terrace and desorbs (the element that it takes: I; the atoms of that element that it already has: 3; its other ligands, which are O atoms: 0; the atoms of that element on the cell's terrace: 4)", "what_changes": "the metal and its face", "about": "These values are gathered from the members' own records, and the series may have further members that aren't given here. A pair of members is compared in the methods that have both. The methods disagree on it if two put it in opposite orders, each by more than any stated margin, and it's otherwise too close to tell if one is within that margin. Signs are counted likewise. A percentage is null where the mean size is within the margin. Agreement between methods doesn't show that they're right.", "quantities": [{"quantity": "the barrier to the ligand's uptake, from the lowest earlier minimum, in eV", "methods_and_checks": [{"for": ["Mo on Mo(110)", "W on W(110)"], "about": "Plane-wave PAW DFT on slabs in the DFT code, with no zero-point terms. A learned potential proposed the structures, r²SCAN+rVV10 converged them, and any other method is a single point on those. This sort of step hasn't been checked against measurements. In a related check of 14 measured bonds of H, O, Cl and I atoms to metals, r²SCAN+rVV10 overbound by a mean 12% (28% in the four with a halogen), where RPBE erred by 5%. RPBE has no dispersion term, so can put a state that dispersion binds, as it does a large adsorbed molecule, far too high. The methods' agreement is therefore also counted without it. Each member's path starts from just one arrangement. So a difference of several tenths of an eV, or as much as a barrier itself, may only reflect the side from which the ligand comes, or a missed path."}, {"for": ["Ti on Ti(0001)"], "about": "Plane-wave PAW DFT on slabs in the DFT code, with no zero-point terms. A learned potential proposed the structures, r²SCAN+rVV10 converged them, and any other method is a single point on those. This sort of step hasn't been checked against measurements. In a related check of 14 measured bonds of H, O, Cl and I atoms to metals, r²SCAN+rVV10 overbound by a mean 12% (28% in the four with a halogen), where RPBE erred by 5%. The methods' agreement is therefore also counted without them. Each member's path starts from just one arrangement. So a difference of several tenths of an eV, or as much as a barrier itself, may only reflect the side from which the ligand comes, or a missed path."}], "members": [{"member": "Mo on Mo(110)", "note": "Its own record lists a doubt. One of its adsorbed product's ligands still sits in a hollow of the terrace.", "r²SCAN+rVV10": 0.22, "rev-vdW-DF2": 0.17, "RPBE": 0.15}, {"member": "Ti on Ti(0001)", "note": "Its own record lists a doubt. One of its adsorbed product's ligands still sits in a hollow of the terrace. The barrier counts from before a move of 1.8 Å to the path's start, whose own saddle wasn't located. ", "r²SCAN+rVV10": 0.47, "RPBE": 0.38}, {"member": "W on W(110)", "note": "Its own record lists a doubt. One of its adsorbed product's ligands still sits in a hollow of the terrace. Its path ends 0.23 eV above the lowest adsorbed product found.", "r²SCAN+rVV10": 0.37, "rev-vdW-DF2": 0.3, "RPBE": 0.24}]}, {"quantity": "the reaction energy of the ligand's uptake, to the lowest adsorbed product found, in eV", "methods_and_checks": [{"for": ["Mo on Mo(110)", "W on W(110)"], "about": "Plane-wave PAW DFT on slabs in the DFT code, with no zero-point terms. A learned potential proposed the structures, r²SCAN+rVV10 converged them, and any other method is a single point on those. This sort of step hasn't been checked against measurements. In a related check of 14 measured bonds of H, O, Cl and I atoms to metals, r²SCAN+rVV10 overbound by a mean 12% (28% in the four with a halogen), where RPBE erred by 5%. RPBE has no dispersion term, so can put a state that dispersion binds, as it does a large adsorbed molecule, far too high. The methods' agreement is therefore also counted without it."}, {"for": ["Ti on Ti(0001)"], "about": "Plane-wave PAW DFT on slabs in the DFT code, with no zero-point terms. A learned potential proposed the structures, r²SCAN+rVV10 converged them, and any other method is a single point on those. This sort of step hasn't been checked against measurements. In a related check of 14 measured bonds of H, O, Cl and I atoms to metals, r²SCAN+rVV10 overbound by a mean 12% (28% in the four with a halogen), where RPBE erred by 5%. The methods' agreement is therefore also counted without them."}], "members": [{"member": "Mo on Mo(110)", "note": "Its own record lists a doubt. One of its adsorbed product's ligands still sits in a hollow of the terrace.", "r²SCAN+rVV10": -0.05, "rev-vdW-DF2": -0.04, "RPBE": -0.08}, {"member": "Ti on Ti(0001)", "r²SCAN+rVV10": 0.27, "RPBE": 0.32}, {"member": "W on W(110)", "note": "Its own record lists a doubt. One of its adsorbed product's ligands still sits in a hollow of the terrace.", "r²SCAN+rVV10": 0.11, "rev-vdW-DF2": 0.05, "RPBE": 0.24}]}, {"quantity": "the desorption energy of the lowest adsorbed product found, in eV", "methods_and_checks": [{"for": ["Mo on Mo(110)", "W on W(110)"], "about": "Plane-wave PAW DFT on slabs in the DFT code, with no zero-point terms. A learned potential proposed the structures, r²SCAN+rVV10 converged them, and any other method is a single point on those. This sort of step hasn't been checked against measurements. In a related check of 14 measured bonds of H, O, Cl and I atoms to metals, r²SCAN+rVV10 overbound by a mean 12% (28% in the four with a halogen), where RPBE erred by 5%. RPBE has no dispersion term, so can put a state that dispersion binds, as it does a large adsorbed molecule, far too high. The methods' agreement is therefore also counted without it."}, {"for": ["Ti on Ti(0001)"], "about": "Plane-wave PAW DFT on slabs in the DFT code, with no zero-point terms. A learned potential proposed the structures, r²SCAN+rVV10 converged them, and any other method is a single point on those. This sort of step hasn't been checked against measurements. In a related check of 14 measured bonds of H, O, Cl and I atoms to metals, r²SCAN+rVV10 overbound by a mean 12% (28% in the four with a halogen), where RPBE erred by 5%. The methods' agreement is therefore also counted without them."}], "members": [{"member": "Mo on Mo(110)", "note": "Its own record lists a doubt. One of its adsorbed product's ligands still sits in a hollow of the terrace.", "r²SCAN+rVV10": 6.98, "rev-vdW-DF2": 6.74, "RPBE": 3.87}, {"member": "Ti on Ti(0001)", "r²SCAN+rVV10": 6.22, "rev-vdW-DF2": 6.31, "RPBE": 3.55}, {"member": "W on W(110)", "note": "Its own record lists a doubt. One of its adsorbed product's ligands still sits in a hollow of the terrace.", "r²SCAN+rVV10": 6.91, "rev-vdW-DF2": 6.61, "RPBE": 3.78}], "agreement": {"margin": 0.03, "rev-vdW-DF2 against r²SCAN+rVV10": {"on_each_member's_sign": {"agree": 3, "disagree": 0}, "on_each_pair's_order": {"agree": 3, "disagree": 0}, "mean_difference": -0.15, "mean_absolute_difference_as_percent_of_the_mean_size": 3.1, "mean_absolute_difference_in_changes_between_members_as_percent_of_their_mean_size": 51.3}, "RPBE against r²SCAN+rVV10": {"on_each_member's_sign": {"agree": 3, "disagree": 0}, "on_each_pair's_order": {"agree": 3, "disagree": 0}, "mean_difference": -2.97, "mean_absolute_difference_as_percent_of_the_mean_size": 44.3, "mean_absolute_difference_in_changes_between_members_as_percent_of_their_mean_size": 60.5}}}, {"quantity": "the reaction energy, to the product in the gas, in eV", "methods_and_checks": [{"for": ["Mo on Mo(110)", "W on W(110)"], "about": "Plane-wave PAW DFT on slabs in the DFT code, with no zero-point terms. A learned potential proposed the structures, r²SCAN+rVV10 converged them, and any other method is a single point on those. This sort of step hasn't been checked against measurements. In a related check of 14 measured bonds of H, O, Cl and I atoms to metals, r²SCAN+rVV10 overbound by a mean 12% (28% in the four with a halogen), where RPBE erred by 5%. RPBE has no dispersion term, so can put a state that dispersion binds, as it does a large adsorbed molecule, far too high. The methods' agreement is therefore also counted without it."}, {"for": ["Ti on Ti(0001)"], "about": "Plane-wave PAW DFT on slabs in the DFT code, with no zero-point terms. A learned potential proposed the structures, r²SCAN+rVV10 converged them, and any other method is a single point on those. This sort of step hasn't been checked against measurements. In a related check of 14 measured bonds of H, O, Cl and I atoms to metals, r²SCAN+rVV10 overbound by a mean 12% (28% in the four with a halogen), where RPBE erred by 5%. The methods' agreement is therefore also counted without them."}], "members": [{"member": "Mo on Mo(110)", "note": "Its own record lists a doubt. One of its adsorbed product's ligands still sits in a hollow of the terrace.", "r²SCAN+rVV10": 6.93, "rev-vdW-DF2": 6.7, "RPBE": 3.79}, {"member": "Ti on Ti(0001)", "note": "Its own record lists a doubt. One of its adsorbed product's ligands still sits in a hollow of the terrace.", "r²SCAN+rVV10": 6.49, "rev-vdW-DF2": 6.66, "RPBE": 3.87}, {"member": "W on W(110)", "note": "Its own record lists a doubt. One of its adsorbed product's ligands still sits in a hollow of the terrace.", "r²SCAN+rVV10": 7.02, "rev-vdW-DF2": 6.66, "RPBE": 4.02}], "agreement": {"margin": 0.03, "rev-vdW-DF2 against r²SCAN+rVV10": {"on_each_member's_sign": {"agree": 3, "disagree": 0}, "on_each_pair's_order": {"agree": 1, "disagree": 1, "too_close_to_tell": 1}, "mean_difference": -0.14, "mean_absolute_difference_as_percent_of_the_mean_size": 3.7, "mean_absolute_difference_in_changes_between_members_as_percent_of_their_mean_size": 100.0}, "RPBE against r²SCAN+rVV10": {"on_each_member's_sign": {"agree": 3, "disagree": 0}, "on_each_pair's_order": {"agree": 2, "disagree": 1}, "mean_difference": -2.92, "mean_absolute_difference_as_percent_of_the_mean_size": 42.9, "mean_absolute_difference_in_changes_between_members_as_percent_of_their_mean_size": 98.1}}}]}